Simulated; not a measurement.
{"series": "Ru(0001) | 4 atomic planes of Ta(110) | another conductor", "what_changes": "that conductor, and with it the match of the lattices", "about": "These values are gathered from the members' own records, and the series may have further members that aren't given here. A pair of members is compared in the methods that have both. The methods disagree on it if two put it in opposite orders, each by more than any stated margin, and it's otherwise too close to tell if one is within that margin. Signs are counted likewise. A percentage is null where the mean size is within the margin. Agreement between methods doesn't show that they're right.", "quantities": [{"quantity": "the specific resistance at 300 K, in fΩ m²", "methods_and_checks": ["Landauer transmission at zero bias between perfect leads, by plane-wave DFT, with every method on one structure. The value is 1/G − (1/G₁ + 1/G₂)/2, where G₁ and G₂ are the ballistic conductances of the two leads alone. This method missed its lab check. On sharp joins of 27 pairs of elemental metals, the main method differed from the resistances measured in cold, mostly sputtered multilayers by a factor of 1.8 on average, with 16 too high, and several off by over threefold. A magnet counted by a quarter of the sum of its two spins' resistances. Without the 4 pairs that mix most in those samples the mean factor was 1.6. Where two pairs' measurements differ by over 75%, it ordered them rightly 83% of the time. Through a layer of h-BN it was many orders of magnitude under the one measurement, whose transferred sheet may not have been in clean contact. We found no usable measurement for a conducting liner, a residue or a compound's join."], "members": [{"member": "Cu(111)", "note": "25:18:22 cells of Cu:Ta:Ru, with their closest rows 10° and 5° apart and strains of up to 1.4%. Other forms, in r²SCAN: 1.87 (0.02 J/m² higher).", "r²SCAN": 1.85, "PBEsol": 1.72, "LAK": 2.05}, {"member": "Mo(110)", "note": "5:5:6 cells of Mo:Ta:Ru, with their closest rows 0° and 19° apart and strains of up to 2.6%.", "r²SCAN": 1.75, "PBEsol": 1.7, "LAK": 1.81}, {"member": "NiAl(110)", "note": "15:12:8 cells of Ru:Ta:NiAl, with their closest rows 4° apart and strains of up to 2.5%.", "r²SCAN": 2.05, "PBEsol": 1.97, "LAK": 2.2}, {"member": "Rh(111)", "note": "11:9:11 cells of Ru:Ta:Rh, with their closest rows 5° apart and strains of up to 0.3%.", "r²SCAN": 1.68, "PBEsol": 1.6, "LAK": 1.72}, {"member": "Ru(0001)", "note": "11:9:11 cells of Ru:Ta:Ru, with their closest rows 5° apart and strains of up to 0.1%.", "r²SCAN": 1.32, "PBEsol": 1.31, "LAK": 1.37}, {"member": "W(110)", "note": "5:5:6 cells of W:Ta:Ru, with their closest rows 0° and 19° apart and strains of up to 2.7%.", "r²SCAN": 2.17, "PBEsol": 2.02, "LAK": 2.41, "PBEsol+SOC": 2.25}], "agreement": {"margin": 0.02, "all methods": {"on_each_member's_sign": {"agree": 6, "disagree": 0}, "on_each_pair's_order": {"agree": 14, "disagree": 0, "too_close_to_tell": 1}}, "PBEsol against r²SCAN": {"on_each_member's_sign": {"agree": 6, "disagree": 0}, "on_each_pair's_order": {"agree": 14, "disagree": 0, "too_close_to_tell": 1}, "mean_difference": -0.0833, "mean_absolute_difference_as_percent_of_the_mean_size": 4.6, "mean_absolute_difference_in_changes_between_members_as_percent_of_their_mean_size": 17.2}, "LAK against r²SCAN": {"on_each_member's_sign": {"agree": 6, "disagree": 0}, "on_each_pair's_order": {"agree": 15, "disagree": 0}, "mean_difference": 0.123, "mean_absolute_difference_as_percent_of_the_mean_size": 6.8, "mean_absolute_difference_in_changes_between_members_as_percent_of_their_mean_size": 28.2}}}, {"quantity": "the work of adhesion (the least, where several interfaces were parted), in J/m²", "methods_and_checks": ["Plane-wave DFT, at 0 K, with the other methods as single points. Works of adhesion missed our lab check, on 12 similar pairs, nearly all with Cu. Clean cells at 0 K differed from the measurements, most of which were made hot, by 99% of their size on average (10 too high)."], "members": [{"member": "Cu(111)", "note": "25:18:22 cells of Cu:Ta:Ru, with their closest rows 10° and 5° apart and strains of up to 1.4%.", "r²SCAN": 3.51, "PBEsol": 3.63, "RPBE": 2.79}, {"member": "Mo(110)", "note": "5:5:6 cells of Mo:Ta:Ru, with their closest rows 0° and 19° apart and strains of up to 2.6%.", "r²SCAN": 5.13, "PBEsol": 5.24, "RPBE": 4.36}, {"member": "NiAl(110)", "note": "15:12:8 cells of Ru:Ta:NiAl, with their closest rows 4° apart and strains of up to 2.5%.", "r²SCAN": 3.62, "PBEsol": 3.68, "RPBE": 3.02}, {"member": "Rh(111)", "note": "11:9:11 cells of Ru:Ta:Rh, with their closest rows 5° apart and strains of up to 0.3%.", "r²SCAN": 5.36, "PBEsol": 5.5, "RPBE": 4.6}, {"member": "Ru(0001)", "note": "11:9:11 cells of Ru:Ta:Ru, with their closest rows 5° apart and strains of up to 0.1%.", "r²SCAN": 5.37, "PBEsol": 5.5, "RPBE": 4.6}, {"member": "W(110)", "note": "5:5:6 cells of W:Ta:Ru, with their closest rows 0° and 19° apart and strains of up to 2.7%.", "r²SCAN": 5.16, "PBEsol": 5.29, "RPBE": 4.39}], "agreement": {"margin": 0.05, "all methods": {"on_each_member's_sign": {"agree": 6, "disagree": 0}, "on_each_pair's_order": {"agree": 12, "disagree": 0, "too_close_to_tell": 3}}, "PBEsol against r²SCAN": {"on_each_member's_sign": {"agree": 6, "disagree": 0}, "on_each_pair's_order": {"agree": 12, "disagree": 0, "too_close_to_tell": 3}, "mean_difference": 0.115, "mean_absolute_difference_as_percent_of_the_mean_size": 2.5, "mean_absolute_difference_in_changes_between_members_as_percent_of_their_mean_size": 3.2}, "RPBE against r²SCAN": {"on_each_member's_sign": {"agree": 6, "disagree": 0}, "on_each_pair's_order": {"agree": 13, "disagree": 0, "too_close_to_tell": 2}, "mean_difference": -0.732, "mean_absolute_difference_as_percent_of_the_mean_size": 15.6, "mean_absolute_difference_in_changes_between_members_as_percent_of_their_mean_size": 6.9}}}]}